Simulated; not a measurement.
{"formula": "La4Ge3S12", "space_group": "R3c", "property": "refractive index and optical absorption", "method": {"name": "r²SCAN by independent particles, moved to HSE06's gap, without excitons, local fields, phonons or spin–orbit coupling", "program": "dft", "known_error": "In our tests on 54 crystals with direct gaps over 1.2 eV, it missed the refractive index measured below the gap by 3% on average, while Abbe numbers were about a quarter too high, and absorption near the edge was often only half the measured."}, "notes": ["r²SCAN misplaces the f levels of La, so the transitions from or to them are unreliable.", "The onsets share the error of HSE06's gap. In our tests on 150 semiconductors to which it gave 1 to 4 eV, HSE06 missed the measured gap by 0.3 eV on average, and was up to about 1 eV too narrow in ionic ones.", "Coordinates of k are in the reciprocal axes of the conventional cell.", "The remaining notes are on the crystal's structure and ground state.", "The gap in r²SCAN is typically 20 to 30% too narrow, by our tests."], "structure": {"cell": {"a": 19.599, "c": 8.142}, "sites": [["La", "6a", 0, 0, 0], ["La", "18b", 0.0032, 0.2311, 0.2056], ["Ge", "18b", 0.1462, 0.4667, 0.3222], ["S", "18b", 0.0633, 0.3946, 0.5182], ["S", "18b", 0.0857, 0.2011, 0.501], ["S", "18b", 0.1242, 0.0606, 0.7506], ["S", "18b", 0.1539, 0.3794, 0.1645]], "relaxed_in": "r²SCAN", "starting_structure": "a calculated one from the Materials Project"}, "values": {"refractive_index_at_long_wavelengths": 2.49, "electronic_permittivity": 6.22, "refractive_index_at_589_nm": 2.64, "birefringence_at_long_wavelengths": 0.008, "birefringence_at_589_nm": 0.008, "abbe_number": 13, "onset_of_direct_absorption_at_1_per_μm_eV": 3.15, "onset_above_band_gap_eV": 0.14, "onset_of_direct_absorption_at_10_per_μm_eV": 3.77, "direct_absorption_at_589_nm_per_μm": 0, "efficiency_of_an_ideal_solar_cell_0.5_μm_thick_by_direct_absorption_percent": 2.9}, "ground_state": {"method": "r²SCAN", "program": "dft", "energy_above_hull_meV_per_atom": 0, "magnetic_order": "none"}, "notes_on_the_results": {"notes": ["Every transition is moved up by 0.64 eV, which makes the least direct gap 3.08 eV, as in HSE06. The band gap in HSE06 is 3.01 eV, and without phonons nothing is absorbed between the two.", "The transition across r²SCAN's least direct gap, at a point near k = (0.41, 0.08, 0.07), is weak: its Kane energy 2|p|²/m is 0.01 eV, as a mean over polarisations (0.02 across c and 0.00 along c). The first transition at that point whose mean Kane energy is 1 eV or more lies 1.23 eV higher.", "The polarisations' onsets lie close together: their spread, from where one reaches 1 per μm to where all do, is 0.04 eV.", "Up to 10 eV, the mean ε₂, smoothed, has a peak of 10 at 6.6 eV.", "Sunlight (AM1.5G) offers 1.8 mA/cm² above the band gap of 3.01 eV, of which a film 500 nm thick on a mirror, with no reflection at its front, absorbs 1.2 by direct transitions. With only the radiative loss of a perfect absorber with that gap, a film's efficiency would be 2.9%."]}, "run_times": {"this_property": ["HSE06 single point with band energies (38 atoms, 3×3×3 k-mesh, bands at 5 k-points): 2.0 min on 32 vCPUs (AMD EPYC).", "r²SCAN single point with independent-particle optics, 2 runs (38 atoms, 28 k-points): 31 s (1 k-point for the optics, 160 empty bands) and 17 min (262 empty bands) on 16 vCPUs (AMD EPYC).", "Together these used 5.8 vCPU-hours."]}}